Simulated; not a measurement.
{"material": "amorphous SiO₂/largely crystalline HfO₂ with an oxide layer of 50% Ag and 50% Mg", "family": "dipole layers between amorphous silica and largely crystalline hafnia", "design": {"dopant": "Mg", "codopant": "Ag", "share": 50}, "added_cations_1e14_per_cm2": {"Ag": 3.63, "Mg": 3.63}, "method": "Learned potentials made this structure. NEP89 quenched the two films, and PET-MAD relaxed them, and then, with every mass set to 25 u, melted the middle of the stack at 5000 K, held it at 3200 K for 4.5 ps, cooled it to 1400 K in 9 ps and then to 100 K, and relaxed it. r²SCAN at 500 eV (PAW, Γ point, dipole correction) then relaxed it for up to 12 steps, towards 0.12 eV/Å. Atoms tagged 0 stayed where the potentials put them, and those tagged 2 moved as one body. The undoped stacks' and crystalline oxides' values were calculated beforehand in the DFT code, with the same PAW files. A threshold shift is the vacuum step of a blank, which is the same stack with a layer of HfO₂, less this stack's.", "check_against_measurements": "This method missed its check: for six elements, differences between mean shifts were 0.32 V off, where 0.25 was allowed and predicting no change gives 0.44. That supports a large change's direction, and not its size. The other quantities are unchecked. No measured shift was compared for Ag.", "limits": "There is no silicon channel, gate metal or fixed charge, and the layer was put at the interface by hand. The potentials have no explicit long-range electrostatics. PET-MAD's energies favour large dipoles more than r²SCAN's do, so it probably exaggerates differences between layers. The slab's free faces can set its gap. The melt's height is fixed by an assumed volume for each oxide, which the added thickness mostly repeats.", "note": "This is one small glass. Its step scatters from glass to glass by 0.6 to 1.2 V, depending on the layer, so only the mean of many is a prediction. A state's shares are as the DFT code divides it among the atoms, and another division would give other shares.", "zero_of_the_shifts": "The blank only adds HfO₂ to HfO₂, which should shift nothing, yet its vacuum step lies 0.26 ± 0.05 V from that of the stack with no layer, for an unknown cause. So the zero of these shifts is unsure by about that much, and those from the blank were mostly more negative than the measured ones.", "threshold_shift_of_all_cells_V": {"mean": -0.776, "standard_error": 0.081, "cells": 123, "mean_from_the_stack_with_no_layer": -0.506}, "r2SCAN": {"vacuum_step_hafnia_less_silica_eV": -0.315, "slab_gap_eV": 2.648, "highest_filled_state_shares": {"O": 0.37, "Si": 0.02, "Hf": 0.0, "Mg": 0.0, "Ag": 0.6}, "lowest_empty_state_shares": {"O": 0.5, "Si": 0.09, "Hf": 0.06, "Mg": 0.04, "Ag": 0.32}, "threshold_shift_V": -1.329, "largest_force_left_eV_per_angstrom": 0.11, "dopants": {"Ag": {"effective_coordination_number": 2.4, "oxygen_bond_angstrom": 2.209, "share_of_its_oxygens_on_Si": 0.62, "share_of_its_oxygens_on_Hf": 0.5}, "Mg": {"effective_coordination_number": 4.23, "oxygen_bond_angstrom": 2.005, "share_of_its_oxygens_on_Si": 0.5, "share_of_its_oxygens_on_Hf": 0.71}}, "Si_O_Si_bridges": 42, "oxygens_on_one_Si": 12, "O_O_bonds": 0}, "structure_from_the_learned_potentials": {"cell_angstrom": [10.5, 10.5, 28.0], "elements": "O O O O O O Si Si Si O O O Si O Si Si Si Si O O O O O Si O O O Si O O Si O O O Si O O O Si O O Si O O O O O Si Si O Si O O O O O Si O O Si O Si O Si Si Si O O Si O O O O Hf Hf O Hf Hf O O Hf O O O Hf O O O O O O O Hf O Hf O O O O O Hf Hf O O O Hf Hf Hf O Hf O Hf O O O Hf O Hf O O O O O Hf O O O O O Hf O O Hf O Hf O O O Hf O O Hf Hf O Mg Ag O O O Mg Ag O Mg Ag Mg O O Ag", "tags": "11001100000011010001100001110101101101101100000100001011100001010101011112222112122221212122212121222122211211112112121221211112221211111111221211111111111111", "positions_angstrom": [[3.231, 4.832, 12.709], [3.025, 4.915, 10.128], [2.245, 6.961, 5.936], [9.739, 0.756, 5.149], [10.222, 1.323, 10.376], [7.942, 10.279, 9.485], [4.377, 3.445, 6.717], [8.325, 4.834, 6.498], [2.793, 5.748, 6.864], [3.972, 4.904, 6.085], [1.731, 2.239, 8.787], [9.006, 8.667, 5.477], [5.904, 0.755, 12.173], [6.848, 10.198, 12.939], [6.05, 4.673, 8.725], [8.127, 9.176, 12.983], [5.438, 9.182, 6.553], [8.047, 7.608, 6.274], [8.058, 1.578, 6.92], [2.145, 2.71, 11.253], [3.888, 7.207, 10.962], [2.16, 9.079, 7.686], [0.265, 2.458, 6.726], [9.608, 6.411, 8.508], [4.755, 3.789, 8.277], [6.861, 3.973, 9.926], [4.793, 3.358, 11.26], [9.432, 10.379, 10.326], [3.973, 8.956, 5.878], [8.318, 4.332, 11.901], [6.451, 1.424, 6.798], [6.138, 5.156, 12.472], [4.493, 0.74, 13.025], [10.213, 9.863, 7.356], [9.687, 4.876, 11.212], [0.049, 3.838, 10.328], [1.187, 9.284, 5.279], [5.488, 6.062, 9.362], [2.909, 0.953, 13.533], [9.506, 5.06, 7.61], [9.366, 6.077, 10.086], [3.28, 3.879, 11.366], [5.422, 9.258, 8.196], [1.712, 4.614, 7.336], [3.032, 2.526, 6.603], [6.487, 8.022, 6.147], [5.645, 2.652, 6.086], [3.853, 6.226, 9.677], [9.346, 2.083, 6.06], [3.34, 6.514, 8.177], [2.411, 8.58, 6.151], [6.914, 4.845, 7.344], [6.726, 2.183, 12.101], [8.411, 7.38, 7.883], [0.155, 9.419, 9.761], [9.122, 9.804, 11.796], [0.903, 2.459, 10.207], [0.404, 7.352, 8.28], [8.251, 6.157, 5.56], [1.647, 2.975, 7.358], [6.047, 0.08, 5.994], [0.278, 5.818, 14.14], [5.942, 1.275, 8.33], [6.454, 3.738, 11.531], [10.173, 9.781, 5.735], [6.272, 10.425, 9.195], [8.738, 3.546, 5.576], [5.59, 0.098, 10.662], [0.667, 8.96, 8.3], [2.027, 6.906, 18.363], [10.492, 5.522, 12.499], [2.6, 2.433, 13.983], [0.139, 4.146, 17.22], [1.974, 4.394, 21.318], [8.971, 4.388, 21.325], [0.222, 0.252, 21.027], [0.227, 6.977, 22.42], [7.021, 8.393, 18.658], [9.04, 9.272, 19.194], [7.225, 5.503, 21.04], [9.035, 0.264, 17.28], [7.225, 0.254, 21.034], [5.476, 5.834, 22.851], [0.206, 2.974, 20.836], [3.723, 1.724, 22.42], [7.614, 9.3, 17.072], [1.972, 0.584, 22.837], [3.597, 8.966, 16.917], [5.47, 3.022, 22.804], [5.429, 9.417, 19.215], [1.982, 8.277, 22.783], [3.741, 8.226, 20.831], [0.218, 1.726, 22.419], [5.466, 4.205, 19.263], [3.732, 6.979, 22.419], [0.46, 1.24, 17.577], [8.977, 8.274, 22.797], [9.218, 5.712, 14.789], [1.978, 5.837, 22.843], [1.965, 3.024, 22.786], [5.477, 9.639, 21.315], [0.214, 8.053, 18.628], [8.973, 0.579, 22.844], [3.726, 0.254, 21.025], [5.482, 8.276, 22.794], [7.222, 3.234, 18.723], [6.419, 2.129, 15.916], [5.476, 4.388, 21.327], [7.66, 7.653, 12.566], [3.345, 4.089, 14.822], [1.959, 3.893, 19.171], [3.844, 3.073, 18.574], [5.468, 0.579, 22.842], [5.72, 2.149, 17.792], [9.495, 6.931, 17.528], [7.221, 1.725, 22.427], [7.435, 3.999, 16.861], [8.972, 9.638, 21.317], [5.198, 3.23, 14.859], [8.98, 5.832, 22.848], [3.731, 2.975, 20.838], [1.982, 9.428, 19.045], [3.729, 5.501, 21.035], [2.035, 10.497, 17.247], [8.664, 1.723, 18.65], [3.358, 4.123, 16.911], [8.954, 4.246, 19.242], [8.964, 3.022, 22.802], [7.219, 2.972, 20.842], [1.975, 9.643, 21.311], [5.721, 0.318, 15.57], [0.223, 5.5, 21.034], [3.777, 8.008, 18.682], [0.197, 9.276, 16.957], [0.024, 2.926, 18.691], [8.301, 1.407, 15.915], [4.691, 8.277, 13.609], [4.359, 5.888, 14.793], [4.49, 9.472, 15.157], [5.512, 7.086, 18.195], [0.221, 8.225, 20.834], [7.229, 6.979, 22.426], [4.593, 6.414, 12.945], [7.231, 8.223, 20.836], [1.758, 5.144, 17.468], [0.812, 9.116, 13.31], [1.967, 0.226, 12.459], [0.652, 7.349, 14.475], [1.404, 4.916, 14.866], [7.95, 5.805, 13.228], [6.981, 7.4, 10.494], [2.808, 0.077, 15.008], [9.063, 5.111, 16.728], [5.672, 5.465, 16.645], [9.676, 7.962, 15.674], [8.877, 9.13, 14.376], [3.149, 1.323, 18.05], [2.966, 9.112, 11.439]]}, "structure_after_r2SCAN": {"cell_angstrom": [10.5, 10.5, 28.0], "elements": "O O O O O O Si Si Si O O O Si O Si Si Si Si O O O O O Si O O O Si O O Si O O O Si O O O Si O O Si O O O O O Si Si O Si O O O O O Si O O Si O Si O Si Si Si O O Si O O O O Hf Hf O Hf Hf O O Hf O O O Hf O O O O O O O Hf O Hf O O O O O Hf Hf O O O Hf Hf Hf O Hf O Hf O O O Hf O Hf O O O O O Hf O O O O O Hf O O Hf O Hf O O O Hf O O Hf Hf O Mg Ag O O O Mg Ag O Mg Ag Mg O O Ag", "tags": "11001100000011010001100001110101101101101100000100001011100001010101011112222112122221212122212121222122211211112112121221211112221211111111221211111111111111", "positions_angstrom": [[3.131, 4.79, 12.581], [2.989, 4.858, 10.021], [2.245, 6.961, 5.936], [9.739, 0.756, 5.149], [10.164, 1.3, 10.312], [7.929, 10.242, 9.462], [4.377, 3.445, 6.717], [8.325, 4.834, 6.498], [2.793, 5.748, 6.864], [3.972, 4.904, 6.085], [1.731, 2.239, 8.787], [9.006, 8.667, 5.477], [5.835, 0.712, 12.093], [6.799, 10.175, 12.858], [6.05, 4.673, 8.725], [8.115, 9.226, 12.987], [5.438, 9.182, 6.553], [8.047, 7.608, 6.274], [8.058, 1.578, 6.92], [2.042, 2.71, 11.222], [3.817, 7.16, 10.914], [2.16, 9.079, 7.686], [0.265, 2.458, 6.726], [9.608, 6.411, 8.508], [4.755, 3.789, 8.277], [6.846, 3.92, 9.89], [4.727, 3.31, 11.163], [9.405, 10.354, 10.312], [3.973, 8.956, 5.878], [8.292, 4.287, 11.841], [6.451, 1.424, 6.798], [6.076, 5.129, 12.357], [4.372, 0.731, 12.799], [10.213, 9.863, 7.356], [9.644, 4.792, 11.112], [-0.051, 3.786, 10.147], [1.187, 9.284, 5.279], [5.486, 6.049, 9.375], [2.797, 0.85, 13.344], [9.506, 5.06, 7.61], [9.327, 6.068, 10.07], [3.214, 3.831, 11.262], [5.422, 9.258, 8.196], [1.712, 4.614, 7.336], [3.032, 2.526, 6.603], [6.487, 8.022, 6.147], [5.645, 2.652, 6.086], [3.835, 6.177, 9.651], [9.346, 2.083, 6.06], [3.34, 6.514, 8.177], [2.411, 8.58, 6.151], [6.914, 4.845, 7.344], [6.664, 2.136, 12.025], [8.411, 7.38, 7.883], [0.131, 9.396, 9.757], [9.112, 9.819, 11.797], [0.837, 2.429, 10.158], [0.404, 7.352, 8.28], [8.251, 6.157, 5.56], [1.647, 2.975, 7.358], [6.047, 0.08, 5.994], [0.237, 5.694, 13.939], [5.942, 1.275, 8.33], [6.369, 3.68, 11.469], [10.173, 9.781, 5.735], [6.272, 10.406, 9.163], [8.738, 3.546, 5.576], [5.555, 0.033, 10.599], [0.667, 8.96, 8.3], [1.797, 6.61, 18.015], [10.588, 5.317, 12.334], [2.458, 2.299, 13.884], [-0.076, 3.815, 16.832], [1.738, 4.06, 20.931], [8.736, 4.054, 20.938], [-0.013, -0.081, 20.64], [-0.008, 6.644, 22.033], [6.805, 8.192, 18.289], [8.786, 8.904, 18.835], [6.99, 5.169, 20.653], [8.806, 0.032, 16.498], [6.99, -0.08, 20.647], [5.241, 5.5, 22.464], [-0.029, 2.641, 20.449], [3.488, 1.391, 22.032], [7.296, 9.153, 16.683], [1.737, 0.251, 22.45], [3.363, 8.711, 16.608], [5.235, 2.688, 22.417], [5.19, 9.167, 18.843], [1.747, 7.944, 22.396], [3.506, 7.893, 20.444], [-0.017, 1.392, 22.032], [5.258, 3.9, 18.896], [3.496, 6.646, 22.032], [0.211, 0.962, 17.036], [8.742, 7.941, 22.41], [9.173, 5.613, 14.569], [1.742, 5.504, 22.456], [1.73, 2.69, 22.399], [5.242, 9.306, 20.928], [-0.016, 7.797, 18.286], [8.738, 0.246, 22.457], [3.491, -0.08, 20.638], [5.246, 7.942, 22.407], [7.008, 2.877, 18.36], [6.247, 2.067, 15.495], [5.241, 4.055, 20.94], [7.733, 7.672, 12.599], [3.248, 3.98, 14.62], [1.712, 3.572, 18.784], [3.628, 2.774, 18.242], [5.233, 0.246, 22.455], [5.478, 1.943, 17.349], [9.28, 6.665, 17.185], [6.986, 1.392, 22.04], [7.256, 3.746, 16.5], [8.737, 9.305, 20.93], [5.094, 3.207, 14.409], [8.745, 5.498, 22.461], [3.496, 2.641, 20.451], [1.742, 9.14, 18.694], [3.494, 5.168, 20.648], [1.8, 10.211, 16.888], [8.397, 1.385, 18.037], [3.226, 3.917, 16.635], [8.736, 3.891, 18.844], [8.729, 2.689, 22.415], [6.984, 2.639, 20.454], [1.74, 9.31, 20.924], [5.475, 0.264, 15.244], [-0.012, 5.166, 20.647], [3.527, 7.699, 18.332], [0.025, 8.978, 16.603], [-0.197, 2.576, 18.264], [8.083, 1.322, 15.278], [4.699, 8.236, 13.363], [4.188, 5.877, 14.68], [4.389, 9.288, 14.987], [5.295, 6.858, 17.849], [-0.014, 7.891, 20.447], [6.994, 6.646, 22.039], [4.501, 6.354, 12.851], [6.996, 7.89, 20.449], [1.529, 4.864, 17.079], [0.938, 8.927, 12.982], [1.869, 0.195, 12.204], [0.533, 7.258, 14.131], [1.33, 4.88, 14.794], [7.859, 5.764, 13.106], [6.91, 7.434, 10.563], [2.689, -0.14, 14.722], [8.879, 4.858, 16.473], [5.666, 5.292, 16.36], [9.564, 7.685, 15.382], [8.832, 9.246, 14.422], [2.886, 1.045, 17.716], [3.044, 9.168, 11.19]]}, "run_times": ["melt and quench of 2 cells with the learned potential PET-MAD, 64 runs (158 atoms): 2,712 to 5,168 s each on 4 vCPUs (AMD EPYC, Intel Xeon).", "r²SCAN relaxation, 124 runs (158 atoms): 103 to 993 s each on 16 vCPUs (AMD EPYC, Intel Xeon).", "HSE06 single point, 3 runs (158 atoms): 887 to 1,082 s each on 16 vCPUs (Intel Xeon)."]}